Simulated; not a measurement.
{"formula": "ZrGe2O6", "space_group": "C2/c", "property": "point defect", "of": {"defect": "Al on Zr's site"}, "method": {"name": "DD-RSH-CAM supercell at one k-point, with the atoms held where r²SCAN left them after a search in PBEsol, and corrected for its size", "program": "VASP 6.6.1, with our DFT code for the band gap and the permittivities, and pydefect 0.10.1 for the correction", "known_error": "Four deep acceptors' levels were 0.4 to 1.2 eV deeper than measured."}, "notes": ["Charges from +1 to −1 were calculated, in a supercell of 72 atoms whose images lie 10.2 Å apart. There, at one mean-value k-point, away from Γ, VASP relaxed eleven defect structures with PBEsol, and then, with r²SCAN, the best at each charge that the defect held. A relaxation stops, often at its first step in the second functional, once it is predicted to gain under 4 meV more in the first or 8 meV in the second, and that gain is counted. One that runs out of steps may have up to 50 meV left. The size correction (after Kumagai and Oba) uses a static permittivity of 7.7 to 9.5 by axis.", "VASP then ran DD-RSH-CAM on three of the defect's structures and on the perfect cell, with the atoms held. Those are the states that were stable in r²SCAN or might become so, and the hybrid hasn't tested any other charge. The valence-band top is the perfect cell's highest level, moved by r²SCAN's step from its k-point to the true top, and the gap of 8.2 eV is DD-RSH-CAM's by our DFT code. DD-RSH-CAM's share of exact exchange falls from 100% at short range to 31% at long range, which is the inverse of the crystal's electronic permittivity, and is half way between at 0.4 Å. Where a band edge is made of d levels whose shell isn't full, DD-RSH-CAM's gap can be far too wide: by 1 to 3 eV in the monoxides from MnO to NiO (Liu et al., 2020, J. Phys.: Condens. Matter 32, 015502). In our tests it is 0.7 eV too wide in TiO₂, whose shell is empty, and in LiCoO₂, whose cobalt has no moment, it is 6.5 eV where HSE06 gives 4.2.", "This Al has no valence electron left to give once the defect's charge is −1, so at +1 the further holes are on the host's atoms. Only the nearest neighbours are listed, so longer bonds may be left out.", "The remaining notes are on the crystal's structure and ground state.", "The gap in r²SCAN is typically 20 to 30% too narrow, by our tests."], "caution": "Some of these results are doubtful; see the notes after them.", "structure": {"cell": {"a": 10.239, "b": 9.358, "c": 5.659, "beta": 109.38}, "sites": [["Zr", "4e", 0, 0.1094, 0.25], ["Ge", "8f", 0.2014, 0.4182, 0.2507], ["O", "8f", 0.1159, 0.0618, 0.6303], ["O", "8f", 0.1339, 0.492, 0.9538], ["O", "8f", 0.1455, 0.2426, 0.23]], "relaxed_in": "r²SCAN", "starting_structure": "a calculated one from the Alexandria database"}, "values": {"host_band_gap_eV": 8.2, "stable_charges": [1, 0, -1], "transition_levels": [{"charges": "+1/0", "above_valence_band_eV": 2.59, "below_conduction_band_eV": 5.61}, {"charges": "0/-1", "above_valence_band_eV": 2.93, "below_conduction_band_eV": 5.26}]}, "ground_state": {"method": "r²SCAN", "program": "our DFT code", "energy_above_hull_meV_per_atom": 69, "magnetic_order": "none"}, "notes_on_the_results": {"notes": ["As the Fermi level rises through the gap, the defect's charge goes from +1 to 0, then −1. (+1/0) lies 2.59 eV above the valence-band top and 5.61 eV below the conduction-band bottom. (0/−1) lies 2.93 eV above the valence-band top and 5.26 eV below the conduction-band bottom.", "Counting from the valence-band top, the study from r²SCAN's energies, in HSE06's gap of 6.1 eV, has (+1/0) at 1.06 eV; (0/−1) at 1.61 eV. That puts (+1/0) 4.99 eV and (0/−1) 4.44 eV below HSE06's conduction-band bottom.", "At a charge of −1, it has 6 O at 1.84 to 2.07 Å, where Zr had 6 O at 1.97 to 2.23 Å. At a charge of 0, with one unpaired electron and 92% of the atoms' spin on two O, it has 6 O at 1.88 to 1.95 Å, where Zr had 6 O at 1.97 to 2.23 Å. At a charge of +1, it has 6 O at 1.86 to 2.03 Å, where Zr had 6 O at 1.97 to 2.23 Å, and lies 0.3 Å off the site, and 2 O atoms have moved 0.9 Å off their sites, and two O have formed a bond of 1.54 Å.", "At a charge of +1, DD-RSH-CAM leaves a force of 1.8 eV/Å, net of any in the perfect cell, on an atom, so that state might gain up to some tenths of an eV by relaxing."]}, "run_times": {"this_property": ["Our DFT code, r²SCAN DFPT permittivity and Born charges with their ground state (18 atoms, 36 k-points, further k-points of its own for the field's response): 20 s on 16 vCPUs (AMD EPYC).", "Our DFT code, RPA@r²SCAN dielectric matrix at one q-point with its ground state (18 atoms, 2 k-points, 1,067 empty bands, 150 eV screening cutoff): 24 s on 16 vCPUs (AMD EPYC).", "Our DFT code, DD-RSH-CAM single point (18 atoms, 24 k-points): 51 s on 16 vCPUs (AMD EPYC).", "Our DFT code, DD-RSH-CAM's screened stand-in single point with band energies (18 atoms, 24 k-points, bands at 1 k-point): 75 s on 16 vCPUs (AMD EPYC).", "Our DFT code, r²SCAN single point (18 atoms, 36 k-points): 9 s on 4 vCPUs (AMD EPYC).", "Our DFT code, HSE06 single point with band energies (18 atoms, 24 k-points, bands at 1 k-point): 59 s on 16 vCPUs (AMD EPYC).", "Our DFT code, r²SCAN single point with band energies (18 atoms, 75 k-points, bands at 4 k-points): 16 s on 4 vCPUs (AMD EPYC).", "Our DFT code, r²SCAN DFPT Γ-point phonons, permittivity and Born charges with their ground state (18 atoms, 36 k-points, further k-points of its own for the field's response): 51 s on 16 vCPUs (AMD EPYC).", "pydefect, finite-size charge corrections, 12 runs: 2 to 3 s each on 4 vCPUs (AMD EPYC), summing to 33 s.", "Its runs, timed or not, include those on the perfect crystal, and the semilocal search for the defect's structures."]}}